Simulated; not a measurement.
{"formula": "BaSrMgAsP", "space_group": "Cmc2_1", "property": "surface energy and band edges", "of": {"face": "(0 1 0)", "termination": "Ba, with P at 0.75 Å beneath it as cut"}, "method": {"name": "r²SCAN+rVV10 on a slab, with HSE06 for the band edges that are marked so", "program": "dft", "known_error": "In our tests on ten faces, ionisation energies were on average 0.4 eV off in HSE06 and 0.8 in r²SCAN, and up to 1.1 and 1.7 too low (MgO), and seven faces' affinities 0.3 and 0.4 eV off on average, and up to 0.9 and 1.2; the surface energy is untested."}, "notes": ["The cut breaks 11.7 Ba–P (3.26 Å) bonds per nm², for the two new faces together.", "The slab is bare and stoichiometric. A learned potential (PET-OMat) chose its cut and starting positions, from which r²SCAN+rVV10 relaxed it, with its middle held. A reconstruction may have been missed.", "The remaining notes are on the crystal's structure and ground state.", "The gap in r²SCAN+rVV10 is typically 20 to 30% too narrow, by our tests."], "values": {"surface_energy_J_per_m2": 0.84, "ionisation_energy_eV": 2.74, "electron_affinity_eV": 1.49, "ionisation_energy_hse06_eV": 2.89, "electron_affinity_hse06_eV": 1.33, "gap_at_face_eV": 1.25, "tensile_surface_stress_averaged_over_directions_N_per_m": -0.4, "outer_atoms_move_out_from_slab_middle_A": {"Ba": -0.26}}, "structure": {"cell": {"a": 4.463, "b": 17.176, "c": 7.645}, "sites": [["Ba", "4a", 0, 0.2064, 0], ["Sr", "4a", 0, 0.0351, 0.3307], ["Mg", "4a", 0, 0.4073, 0.1768], ["As", "4a", 0, 0.442, 0.5344], ["P", "4a", 0, 0.1624, 0.5974]], "relaxed_in": "r²SCAN+rVV10", "starting_structure": "a calculated one from the Open Quantum Materials Database", "slab": {"atoms": 30, "thickness_A": 25.8, "surface_cell": {"a": 4.46, "b": 7.64, "gamma": 90.0}}}, "ground_state": {"method": "r²SCAN+rVV10", "program": "dft", "energy_above_hull_meV_per_atom": 0, "magnetic_order": "none"}, "run_times": {"this_property": ["The learned potential PET-OMat, first guess at the structure, which DFT may not use (10 atoms): 9 s on 4 vCPUs (AMD EPYC).", "The learned potential PET-OMat, screening and relaxations of candidate slabs, 5 runs (at most 128 atoms): from 28 s (1 face) to 3.9 min (13 faces) on 16 vCPUs, summing to 7.0 min.", "r²SCAN+rVV10 relaxation in a fixed cell, 7 runs (cell with vacuum): from 17 s (20 atoms, 12 k-points, 5 steps) to 7.9 min (80 atoms, 18 k-points, 7 steps) on 16 vCPUs (AMD EPYC), summing to 16 min.", "r²SCAN+rVV10 single point, 6 runs: from 10 s (10 atoms, 60 k-points) to 25 s (20 atoms, 15 k-points, cell with vacuum) on 4 vCPUs, summing to 1.7 min.", "r²SCAN+rVV10 single point, 21 runs: from 10 s (20 atoms, 36 k-points) to 4.9 min (80 atoms, 39 k-points, cell with vacuum) on 16 vCPUs (AMD EPYC), summing to 31 min.", "r²SCAN+rVV10 single point with band energies, 3 runs (cell with vacuum): from 53 s (30 atoms, 15 k-points, bands at 26 k-points) to 6.8 min (80 atoms, 39 k-points, bands at 15 k-points) on 16 vCPUs (AMD EPYC), summing to 11 min.", "r²SCAN+rVV10 single point with band energies, 2 runs (10 atoms, bands at 1 k-point): 8 s (36 k-points) and 10 s (48 k-points) on 4 vCPUs (Intel Xeon).", "HSE06 single point with band energies (10 atoms, 48 k-points, bands at 1 k-point): 34 s on 16 vCPUs (AMD EPYC).", "HSE06 single point, 3 runs (cell with vacuum): from 31 s (20 atoms, 6 k-points) to 4.6 min (60 atoms, 5 k-points) on 16 vCPUs (AMD EPYC), summing to 7.9 min.", "Together these used 20 vCPU-hours.", "These runs were for 6 cuts of its faces together."]}}